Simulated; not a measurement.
{"formula": "La3Co3Al", "space_group": "Cmcm", "property": "orbital make-up of the electronic states", "method": {"name": "r²SCAN, with Löwdin's projections of the states", "program": "our DFT code", "known_error": "In our tests on 61 crystals, our DFT code and VASP agreed within 0.05 eV on a centre and 1 point on a share nine times in ten, but another choice of orbitals often changes a share by 10 to 60% of itself, and typically moves a centre by 0.1 eV, or by 0.3 for an early metal's d and 0.7 for a metal's p."}, "notes": ["Our DFT code projects the states on free atoms' orbitals, made orthogonal by Löwdin's method, and our own script averages over energy, so counts and shares are approximate.", "A shell's centre is the mean energy of the middle 80% of its filled states, over all its element's atoms, and its marks are the means around their 10% and 90% points. Its count includes its share of the bonds, so a formally empty shell has one too.", "Energies are from the Fermi level, and states are counted down to −12 eV, or −17 for La 5d and Al 3p. A shell may have gaps between its marks, so its centre is a mean and needn't be a level. Weight in a distant band can pull a mark far out, and the centre too.", "Densities of states are of both spins, and are converged to about 5%, except beside narrow peaks and in dips. Those at the Fermi level are averaged over about 0.1 eV, so beside a steep edge they take in its tail.", "The rest of the states lies in shells that aren't named, such as most elements' outer s, or in no orbital, as between the atoms. Most metals' empty p shells aren't projected on, so their neighbours' counts and shares take in part of that weight.", "The d shell of La is wide enough to take in part of the neighbours' states, so its weight in the filled states and at the Fermi level can be too high.", "The f shell of La is empty in the free atom, so its count is mixed in from other states, and its weight in the filled states and at the Fermi level depends much on the projection.", "The remaining notes are on the crystal's structure and ground state.", "r²SCAN puts the magnetic metals Cr, Fe and Co too low in energy beside many of their compounds, so one that has been made can seem unstable, most of all where that element is among its competing phases.", "r²SCAN can give a metal moments that are too large, or that the real one lacks, and can choose the wrong order."], "caution": "The crystal's structure or ground state is in some doubt; see the notes after the results.", "values": {"filled_shells": {"La 5d": {"electrons_per_atom": 2.4, "centre_eV": -1.85, "lower_mark_eV": -4.2, "upper_mark_eV": -0.4}, "La 4f": {"electrons_per_atom": 0.2, "centre_eV": -1.34, "lower_mark_eV": -3.1, "upper_mark_eV": -0.3}, "Co 3d": {"electrons_per_atom": 7.8, "centre_eV": -2.11, "lower_mark_eV": -3.5, "upper_mark_eV": -0.8}, "Al 3p": {"electrons_per_atom": 2.3, "centre_eV": -2.24, "lower_mark_eV": -4.4, "upper_mark_eV": -0.5}}, "states_at_the_fermi_level_per_eV_per_atom": 0.64, "mean_states_per_eV_per_atom_in_ranges_from_the_fermi_level": {"−1.5 to 0 eV": 1.11, "−0.3 to 0 eV": 0.62, "0 to 0.3 eV": 0.76, "0 to 1.5 eV": 1.2}, "shares_at_the_fermi_level_percent": {"La 5d": 39, "Co 3d": 32, "Al 3p": 11, "La 4f": 5, "the rest": 14}, "states_at_the_fermi_level_per_eV_per_atom_of_its_element": {"La 5d": 0.58, "La 4f": 0.073, "Co 3d": 0.48, "Al 3p": 0.48}}, "structure": {"cell": {"a": 4.345, "b": 10.985, "c": 12.946}, "sites": [["La", "4c", 0, -0.0245, 0.25], ["La", "8f", 0, 0.2655, 0.1075], ["Co", "4c", 0, 0.643, 0.25], ["Co", "8f", 0, 0.4384, 0.5832], ["Al", "4a", 0, 0, 0]], "relaxed_in": "r²SCAN", "starting_structure": "a calculated one from the Alexandria database"}, "ground_state": {"method": "r²SCAN", "program": "our DFT code", "energy_above_hull_meV_per_atom": 89, "magnetic_order": "antiferromagnetic"}, "notes_on_the_results": {"notes": ["Within 1.5 eV of the Fermi level the density of states, per eV and atom and averaged over about 0.1 eV, is highest (1.67) at +1.00 eV. Within 1.5 eV of the Fermi level it is lowest (0.62) at −0.10 eV.", "The remaining notes are on the crystal's structure and ground state.", "The crystal's relaxation moved far from the starting structure."]}, "run_times": {"this_property": ["Our DFT code, r²SCAN single point with density of states (28 atoms, 96 k-points, 450-point k-mesh for the density of states, spin-polarised): 7.8 min on 16 vCPUs (AMD EPYC)."]}}